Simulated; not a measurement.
{"formula": "PdHfSe2", "space_group": "P2_1/c", "property": "electric field gradients and quadrupole couplings", "method": {"name": "r²SCAN+rVV10", "program": "dft", "known_error": "In our tests on 74 crystals, 83 quadrupole couplings of various elements lay typically 10% from the measured ones, and within 25% four times in five, though small ones can be far off."}, "notes": ["The gradients are for atoms at rest. Vzz is the tensor's principal value of largest size. A coupling is the size of eQVzz/h, for the isotope's tabulated quadrupole moment Q (Stone, IAEA, INDC(NDS)-0833, 2021). A site's number counts its element's sites in the structure's order.", "Spin–orbit coupling is left out, which can move the gradients at and beside Hf. In our tests it moved some heavy elements' by next to nothing, and Bi's in Bi₂Se₃ by over half."], "caution": "Some of these results are doubtful; see the notes after them.", "structure": {"cell": {"a": 7.533, "b": 6.714, "c": 8.279, "beta": 117.64}, "sites": [["Pd", "4e", 0.1126, 0.1634, 0.0598], ["Hf", "4e", 0.0476, 0.5495, 0.8156], ["Se", "4e", 0.2236, 0.7048, 0.1688], ["Se", "4e", 0.318, 0.2324, 0.3955]], "relaxed_in": "r²SCAN+rVV10", "starting_structure": "a guess, made by putting other elements into a known structure and scaling its cell"}, "values": {"sites": {"Pd": {"Vzz_1e21_V_per_m2": null}, "Hf": {"Vzz_1e21_V_per_m2": -21.1, "asymmetry": 0.91, "Vzz_axis": "at 20° to its shortest bond (to Se)", "isotope": "177Hf", "quadrupole_coupling_size_MHz": 1722, "highest_NQR_line_MHz": 336}, "Se1": {"Vzz_1e21_V_per_m2": 15.8, "asymmetry": 0.29}, "Se2": {"Vzz_1e21_V_per_m2": -15.0, "asymmetry": 0.99}}}, "ground_state": {"method": "r²SCAN+rVV10", "program": "dft", "energy_above_hull_meV_per_atom": 170, "magnetic_order": "none"}, "notes_on_the_results": {"notes": ["In 10²¹ V/m², Vzz comes out as +11.0 (asymmetry 0.36) at Pd. That isn't given as a value, since it's what is left of large parts that cancel, on which our codes have disagreed.", "Where the asymmetry is near 1, Vzz's sign and axis say little.", "The remaining notes are on the crystal's structure and ground state.", "At its size, the gap in r²SCAN+rVV10 is typically 20 to 40% too narrow, by our tests, and can be under half the real one."]}, "run_times": {"this_property": ["r²SCAN+rVV10 single point with electric field gradients (16 atoms, 120 k-points): 26 s on 16 vCPUs (AMD EPYC)."]}}